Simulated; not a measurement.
{"formula": "Ca2Rh4GaSn3", "space_group": "P-4m2", "property": "plasma frequency and Fermi velocity", "method": {"name": "r²SCAN", "program": "The DFT code and BoltzTraP2 26.3.1", "known_error": "In our tests on 28 metals, its plasma frequencies missed the measured ones by 13% in the median and were mostly too high, most of all in the magnets Fe and FeSn, at 1.7 and 2.6 times the measured."}, "notes": ["BoltzTraP2 interpolated the bands from 105 irreducible k-points. The sums over the Fermi surface are at 300 K, without spin–orbit coupling. The plasma frequency is Drude's, unscreened. All electrons are taken to have one mean free path λ, which isn't calculated. Correlations that make electrons heavier are left out."], "values": {"plasma_frequency_eV": 3.99, "rms_fermi_velocity_1e5_m_per_s": 5.18, "resistivity_times_mean_free_path_1e-16_ohm_m2": 16.8, "lowest_plasma_frequency_eV": 3.32, "highest_plasma_frequency_eV": 4.29, "resistivity_times_mean_free_path_along_best_axis_1e-16_ohm_m2": 14.3, "resistivity_times_mean_free_path_along_worst_axis_1e-16_ohm_m2": 25.9}, "structure": {"cell": {"a": 4.375, "c": 10.727}, "sites": [["Ca", "2g", 0, 0.5, 0.2504], ["Rh", "1a", 0, 0, 0], ["Rh", "1b", 0.5, 0.5, 0], ["Rh", "2g", 0, 0.5, 0.6274], ["Ga", "1c", 0.5, 0.5, 0.5], ["Sn", "1d", 0, 0, 0.5], ["Sn", "2g", 0, 0.5, 0.8688]], "relaxed_in": "r²SCAN", "starting_structure": "a calculated one from the Alexandria database"}, "ground_state": {"method": "r²SCAN", "program": "dft", "energy_above_hull_meV_per_atom": 27, "magnetic_order": "none"}, "notes_on_the_results": {"notes": ["The plasma frequency is 4.29 eV in the ab plane and 3.32 along c, with a root mean square of 3.99. On their own k-mesh, these sums have 0.47 states per eV and atom at the Fermi level.", "The resistivity times λ is 14.3 × 10⁻¹⁶ Ω m² in the ab plane and 25.9 along c, with a harmonic mean of 16.8."]}, "run_times": {"this_property": ["r²SCAN single point with band energies (10 atoms, 256 k-points, bands at 50 k-points): 29 s on 4 vCPUs (AMD EPYC).", "r²SCAN single point with band energies, 2 runs (10 atoms, 256 k-points): 18 s (bands at 105 k-points) and 39 s (bands at 320 k-points) on 16 vCPUs (AMD EPYC).", "BoltzTraP2, band interpolation and Boltzmann transport, 2 runs (10 atoms, 9 bands): 4 s (50 irreducible k-points) and 4 s (105 irreducible k-points) on 4 vCPUs (Intel Xeon).", "Together these used 18 vCPU-minutes."]}}